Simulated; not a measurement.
{"formula": "Hf3IrPd2Al3", "space_group": "P-62m", "property": "orbital make-up of the electronic states", "method": {"name": "r²SCAN, with Löwdin's projections of the states", "program": "our DFT code", "known_error": "In our tests on 61 crystals, our DFT code and VASP agreed within 0.05 eV on a centre and 1 point on a share nine times in ten, but another choice of orbitals often changes a share by 10 to 60% of itself, and typically moves a centre by 0.1 eV, or by 0.3 for an early metal's d and 0.7 for a metal's p."}, "notes": ["Our DFT code projects the states on free atoms' orbitals, made orthogonal by Löwdin's method, and our own script averages over energy, so counts and shares are approximate.", "A shell's centre is the mean energy of the middle 80% of its filled states, over all its element's atoms, and its marks are the means around their 10% and 90% points. Its count includes its share of the bonds, so a formally empty shell has one too.", "Energies are from the Fermi level, and states are counted down to −12 eV, or −17 for Hf 5d and Al 3p. A shell may have gaps between its marks, so its centre is a mean and needn't be a level. Weight in a distant band can pull a mark far out, and the centre too.", "Densities of states are of both spins, and are converged to about 5%, except beside narrow peaks and in dips. Those at the Fermi level are averaged over about 0.1 eV, so beside a steep edge they take in its tail.", "The rest of the states lies in shells that aren't named, such as most elements' outer s, or in no orbital, as between the atoms. Most metals' empty p shells aren't projected on, so their neighbours' counts and shares take in part of that weight.", "These states are calculated without spin–orbit coupling, which would split Hf 5d and Ir 5d."], "caution": "The crystal's structure or ground state is in some doubt; see the notes after the results.", "values": {"filled_shells": {"Hf 5d": {"electrons_per_atom": 2.9, "centre_eV": -2.54, "lower_mark_eV": -5.6, "upper_mark_eV": -0.3}, "Ir 5d": {"electrons_per_atom": 8.1, "centre_eV": -3.36, "lower_mark_eV": -5.3, "upper_mark_eV": -1.4}, "Pd 4d": {"electrons_per_atom": 9.1, "centre_eV": -4.2, "lower_mark_eV": -5.2, "upper_mark_eV": -2.9}, "Al 3p": {"electrons_per_atom": 2.4, "centre_eV": -3.2, "lower_mark_eV": -6.6, "upper_mark_eV": -0.4}}, "states_at_the_fermi_level_per_eV_per_atom": 0.53, "mean_states_per_eV_per_atom_in_ranges_from_the_fermi_level": {"−1.5 to 0 eV": 0.61, "−0.3 to 0 eV": 0.65, "0 to 0.3 eV": 0.52, "0 to 1.5 eV": 0.54}, "shares_at_the_fermi_level_percent": {"Hf 5d": 48, "Al 3p": 26, "Ir 5d": 8, "Pd 4d": 7, "the rest": 11}, "states_at_the_fermi_level_per_eV_per_atom_of_its_element": {"Hf 5d": 0.76, "Ir 5d": 0.37, "Pd 4d": 0.17, "Al 3p": 0.41}}, "structure": {"cell": {"a": 6.951, "c": 3.723}, "sites": [["Hf", "3f", 0.4034, 0, 0], ["Ir", "1a", 0, 0, 0], ["Pd", "2d", "1/3", "2/3", 0.5], ["Al", "3g", 0.7487, 0, 0.5]], "relaxed_in": "r²SCAN", "starting_structure": "a calculated one from the Open Quantum Materials Database"}, "ground_state": {"method": "r²SCAN", "program": "our DFT code", "energy_above_hull_meV_per_atom": 38, "magnetic_order": "none"}, "notes_on_the_results": {"notes": ["Within 1.5 eV of the Fermi level the density of states, per eV and atom and averaged over about 0.1 eV, is highest (1.08) at +1.45 eV. Within 1.5 eV of the Fermi level it is lowest (0.36) at +0.50 eV.", "The remaining notes are on the crystal's structure and ground state.", "Started from a learned potential's guess instead, DFT relaxes the crystal into another form, with space group P-62m and 17.27 Å³ per atom, which is 15 meV per atom lower, and which the energy above the hull doesn't count."]}, "run_times": {"this_property": ["Our DFT code, r²SCAN single point with density of states (9 atoms, 360 k-points, 2,178-point k-mesh for the density of states): 23 s on 16 vCPUs (AMD EPYC)."]}}